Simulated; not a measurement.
{"formula": "Cu2CrS4", "space_group": "I-42m", "property": "large polarons", "method": {"name": "r²SCAN+rVV10, by Fröhlich's model and Feynman's solution of it, from the band masses, the Born charges and the vibrations at Γ, with the response to a field in r²SCAN", "program": "dft", "known_error": "In our tests on six simple semiconductors and halides, the electrons' coupling lay within 20% of the value that follows from measurements in five (listed by Devreese, arXiv:cond-mat/0004497) and was half of it in CuCl (whose measured phonon we took from memory), and holes, edges of d or f bands and compounds of Pb, Bi or Po weren't tested."}, "notes": ["Masses are in electron masses, at the polar phonons' energy from each band edge, and α is the Fröhlich coupling. The model leaves out short-range forces, which can trap a carrier whatever its α.", "Here k is in the reciprocal vectors of the cell that is given.", "The remaining notes are on the crystal's structure and ground state.", "r²SCAN+rVV10 puts Cu's and Ag's filled d levels too high, so such a compound's gap is typically 0.6 to 1.1 eV too narrow, and can close."], "caution": "Some of these results are doubtful; see the notes after them.", "values": {"electron_frohlich_coupling": 0.154, "electron_polaron_binding_meV": 7.1, "electron_polaron_mass_m_e": 2.0, "hole_frohlich_coupling": 0.129, "hole_polaron_binding_meV": 6.0, "hole_polaron_mass_m_e": 0.94, "mean_longitudinal_polar_phonon_meV": 46}, "structure": {"cell": {"a": 5.217, "c": 9.947}, "sites": [["Cu", "4c", 0, 0.5, 0], ["Cr", "2a", 0, 0, 0], ["S", "8i", 0.2299, 0.2299, 0.1286]], "relaxed_in": "r²SCAN+rVV10", "starting_structure": "a guess, made by putting other elements into another crystal's structure, and relaxing or resizing it with learned potentials"}, "ground_state": {"method": "r²SCAN+rVV10", "program": "dft", "energy_above_hull_meV_per_atom": 146, "magnetic_order": "none"}, "notes_on_the_results": {"notes": ["ε∞ is 8.98 and ε₀ is 9.55, and 1/ε∞ − 1/ε₀, as a mean over directions, is 0.00658. The longitudinal polar modes that screen most lie between 30 and 60 meV.", "Electrons, at the zone-boundary point k = (0, 0, 1): the conductivity mass is 2.0, and α uses ⟨√m⟩² = 1.8. Summed over the polar modes, α is 0.15, and with a mean phonon of 46 meV the length √(ħ/2mω) is 6.8 Å. The polaron is bound by 7.1 meV, and its mass is 2.0.", "Holes, at the zone-boundary point k = (0.5, 0.5, 0): the conductivity mass is 0.91, and α uses ⟨√m⟩² = 1.3. Summed over the polar modes, α is 0.13, and with a mean phonon of 46 meV the length √(ħ/2mω) is 7.9 Å. The polaron is bound by 6.0 meV, and its mass is 0.94. With the band's anisotropy, the coupling adds to the polaron's mass, to first order, as α = 0.19 would in a round band. By direction and band, the masses run from about 0.41 to 250 or more, so one mass stands for them only roughly.", "Each band within 0.12 eV of an edge is calculated out to 0.4 Å⁻¹ from it, and interpolated smoothly between the calculated directions. The conductivity mass is from the carriers' mean squared speed in those bands, by Boltzmann's weights. Their kT is set to two fifths of the phonons' energy, so that a parabolic band's current would be carried at that energy.", "For the coupling and the range of masses, a band is taken as a parabola in each direction, which understates α and the polaron's mass where it flattens further out. Where it doesn't reach the phonons' energy, the parabola is fitted where it comes nearest to that, and is rough. In the coupling, a split-off band counts by its Boltzmann factor at 300 K, or is left out if it's over 0.04 eV away and flat in some direction. A polaron's mass is the conductivity mass times the factor that Feynman's whole solution gives for the ellipsoid that best fits its band.", "With so narrow a calculated gap, ε∞ and a light band's mass can be far off, and the polarons' values with them."]}, "run_times": {"this_property": ["r²SCAN+rVV10 finite-difference Γ-point phonons with their ground state (7 atoms, 288 k-points): 43 s on 16 vCPUs (Intel Xeon).", "r²SCAN DFPT permittivity and Born charges with their ground state (7 atoms, 288 k-points, further k-points of its own for the field's response): 15 s on 16 vCPUs (AMD EPYC).", "r²SCAN+rVV10 single point with band energies, 2 runs (7 atoms, 200 k-points): 20 s (bands at 49 k-points) and 27 s (bands at 42 k-points) on 4 vCPUs (Intel Xeon).", "r²SCAN+rVV10 single point with band energies (7 atoms, 200 k-points, bands at 169 k-points): 56 s on 4 vCPUs (Intel Xeon).", "Together these used 22 vCPU-minutes."]}}